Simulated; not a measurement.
{"formula": "CeCd3As3", "space_group": "Cmcm", "property": "Bader charges", "method": {"name": "r²SCAN+rVV10, with Bader's analysis of the density", "program": "our DFT code", "known_error": "In our tests on over 100 crystals, our DFT code's and VASP's mean charges of an element differed by 0.01 e in the median, and by about 0.3 e at most, in perchlorates, where our DFT code's match a calculation with all the electrons."}, "notes": ["Sites are numbered by element in the order of the structure's list, and are given only where an element's atoms differ by 0.05 e or more.", "A Bader charge is not an oxidation state: in a salt it's usually smaller, and in an alloy it also counts how the atoms share the space.", "Our own script averages the atoms' charges, and gives any maximum of the density on a bond between two like atoms of a non-metal or metalloid to those atoms.", "The remaining notes are on the crystal's structure and ground state.", "The crystal's relaxation began in space group Ama2 with 14 atoms in the primitive cell, and ended within 0.03 Å of the higher symmetry of space group Cmcm.", "r²SCAN leaves the 4f electron of trivalent Ce at the Fermi level, which can make an insulator a metal. A partly filled 4f shell has several states in r²SCAN, and a calculation can end in one that is up to 0.1 eV per atom above the lowest.", "In our tests on intermetallic compounds and pnictides of trivalent Ce, HSE06 narrowed the gap in over a third, and widened it in most others. So the gap in r²SCAN+rVV10 can be too wide as well as too narrow.", "r²SCAN+rVV10 can choose the wrong magnetic order, or give one to a crystal that really has none."], "structure": {"cell": {"a": 4.408, "b": 7.647, "c": 21.287}, "sites": [["Ce", "4a", 0, 0, 0], ["Cd", "4c", 0, 0.2724, 0.25], ["Cd", "8f", 0, 0.33, 0.627], ["As", "4c", 0, 0.6043, 0.25], ["As", "8f", 0, 0.3345, 0.0784]], "relaxed_in": "r²SCAN+rVV10", "starting_structure": "a calculated one from the Materials Project"}, "values": {"mean_charges_e": {"Ce": 1.63, "Cd": 0.53, "As": -1.07}, "charges_of_unlike_sites_e": {"As1": -0.78, "As2": -1.22}, "mean_basin_volumes_Å3": {"Ce": 21.7, "Cd": 22.6, "As": 30.0}}, "ground_state": {"method": "r²SCAN+rVV10", "program": "our DFT code", "energy_above_hull_meV_per_atom": 0, "magnetic_order": "antiferromagnetic"}, "run_times": {"this_property": ["Our DFT code, r²SCAN+rVV10 single point with Bader charges (28 atoms, 56 k-points, spin-polarised): 7.5 min on 16 vCPUs (Intel Xeon)."]}}